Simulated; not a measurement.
{"film": "amorphous In–Ga–Zn oxide (In:Ga:Zn = 3:1:2)", "defect": "an oxygen vacancy", "method": "Plane-wave PAW DFT in VASP 6.6.1, with the potentials In_d, Ga_d_GW, Zn, O and H, at 450 eV, in a periodic amorphous cell of about 72 metal atoms, made self-consistent at the one k-point (¼, ¼, ¼). Each run begins with a rough one in PBEsol, which in a charged cell gives a BRMIX warning, as it starts from neutral atoms. Every run is a single point at a structure that r²SCAN relaxed in our DFT code, in a cell that a learned potential had quenched. A defect's structure is a minimum from a search about one site. It needn't be the lowest there, nor its charge the stable one. The cell has one defect for about 100 O, and a uniform background cancels any charge. Its O are matched to the perfect film's by the least movement, which also names any vacant site, and a distance from the defect is from the nearest of that site and its H. r²SCAN and LAK are meta-GGAs, and HSE06 is a screened hybrid. A quadrupole coupling, as NMR sees it, is C_Q = eQV_zz/h, where V_zz is the largest principal value in size of the electric field gradient at the nucleus, with the atoms at rest and no spin. η is that tensor's asymmetry, from 0 to 1, and near 1 the sign of C_Q means little. Q is 2.85783 for ²H, −25.58 for ¹⁷O, 772 for ¹¹⁵In, 107 for ⁷¹Ga and 122 for ⁶⁷Zn, in mb (Pyykkö, Mol. Phys. 116, 1328, 2018), the last good to 8%. The cores are frozen, so their polarisation is left out. The atoms described are any H, any hydroxyl's O, the nearest metal to any H on metal and, where electrons are trapped, the nearby metal or pair of metals whose spheres gain most s electrons in r²SCAN. Beside an H, those must also match the metals that hold the electrons in our DFT code. If that leaves no O or no metal, the most changed one is added, which is that within 4 Å whose 1s level the defect moves most, up or down. In, Ga and Zn count as bonded to O within 2.65, 2.35 and 2.5 Å, and to H within 2.45, 2.2 and 2.25, and H to O within 1.3.", "film's_making": "The film is modelled by 7 cubic, periodic and stoichiometric cells of 168 atoms, with no surface and no hydrogen of their own. A learned potential cooled each from a melt, at 10 K/ps from 1,900 to 700 K, at no pressure. 1 more of this film's cells was dropped for beginning to crystallise. r²SCAN relaxed the cells to zero pressure, though a cube keeps a shear stress of about 1 GPa, and aged them: it put a vacancy (neutral, and +2) or a proton at each O, or a hydride beside each metal atom, relaxed, undid that and relaxed again, and kept any form that was over 0.04 eV lower with no O–O or metal–metal bond. A wider search can still find lower ones. A sputtered or ALD film isn't made so, and its structure may differ.", "known_errors": "Against PySCF's r²SCAN with all electrons in 11 small molecules, the gradients at In, Ga and Zn were on average 10 to 12% too small with the usual potentials, and 2 to 4% with semicore ones, which free the next s and p shells. With either they were about 4% too small at O, and 3% too large at H. In four cells of amorphous InGaZnO₄, semicore potentials raised In's by 10%, Ga's by 9% and Zn's by 4%. No value here is corrected for that. In five defects' cells with the usual potentials, a cutoff of 600 eV or four k-points moved an element's in r²SCAN by under 1% on average. No larger cell was tried, and no second code has repeated a film.", "lab_check": "Against seven measured couplings of Zn, Ga and O in crystalline oxides and hydroxides, r²SCAN's median miss was 20%, which misses our bar of 15%, LAK's 20% and HSE06's 18%. r²SCAN's were 20 to 26% too small at three Ga, 43% at the one Zn, and up to 17% too large at three O. With semicore potentials, which we tried afterwards, its median miss was 18%. We found none at In or H, or in a film.", "series": "Quadrupole couplings: oxygen vacancies in amorphous In–Ga–Zn oxide (In:Ga:Zn = 3:1:2)", "cell": {"name": "cell 3, site 132", "atoms_with_no_defect": "In36 Ga12 Zn24 O96", "side_Å": 13.04, "film's_density_g/cm³": 6.19}, "charge": "+2", "metals_about_the_vacant_site_in_the_perfect_film": "InGaZn2", "atoms_within_4_Å_of_the_defect_or_described_below,_by_their_numbers_in_this_cell,_xyz_in_Å": "the vacant site: 0.00 0.00 0.00; Zn 52: 0.19 1.63 1.08; O 129: 1.78 0.42 0.87; Zn 62: 0.42 -1.76 -1.46; O 159: 1.51 -0.39 -2.08; In 2: -1.92 -0.86 1.52; Ga 37: 2.38 0.71 -0.84; O 81: -1.14 2.52 -0.32; O 115: -0.96 0.87 2.54; O 160: -2.97 0.23 0.14; O 111: 0.47 -3.13 -0.13; O 107: -0.48 -1.86 2.68; In 33: -2.60 1.36 -1.57; O 126: 2.07 2.51 -1.22; O 85: -1.10 1.60 -2.96; In 21: 0.23 2.90 -2.05; O 73: -2.54 -2.52 0.33; Zn 56: 0.80 -3.07 1.80; Zn 68: 0.22 -0.35 3.74; O 156: 0.86 3.32 1.57; O 136: -0.93 -2.82 -2.44; In 31: 3.09 -0.41 2.45; Zn 58: -1.39 -3.67 -0.65", "about_this_form": ["The perfect film here is a lower form of the cell, to which the search for this defect led."], "nuclei": [{"nucleus": "¹⁷O of atom 160", "is": "the most changed O within 4 Å", "neighbours_(and_how_many_O_each_metal_has)": "In at 2.05 Å (5 O), In at 2.08 Å (5 O), In at 2.20 Å (6 O)", "from_the_defect_Å": 2.98, "in_the_perfect_film": "In at 2.08 Å (6 O), In at 2.08 Å (5 O), In at 2.21 Å (6 O)", "moved_from_there_Å": 0.05, "in_the_perfect_film_in_r²SCAN": {"C_Q_MHz": -4.35, "η": 0.77}, "C_Q_MHz": {"r²SCAN": -4.39, "LAK": -4.06, "HSE06": -4.64}, "η": {"r²SCAN": 0.81, "LAK": 0.8, "HSE06": 0.81}}, {"nucleus": "⁶⁷Zn of atom 62", "is": "the most changed metal within 4 Å", "neighbours": "O at 1.86, 1.91 and 1.97 Å; nearest metal Zn at 2.72 Å", "from_the_defect_Å": 2.33, "in_the_perfect_film": "O at 1.96, 1.97, 2.01 and 2.08 Å; nearest metal Zn at 2.68 Å", "moved_from_there_Å": 0.39, "in_the_perfect_film_in_r²SCAN": {"C_Q_MHz": 23.7, "η": 0.76}, "C_Q_MHz": {"r²SCAN": 49.5, "LAK": 50.3, "HSE06": 50.5}, "η": {"r²SCAN": 0.54, "LAK": 0.52, "HSE06": 0.59}}], "other_atoms_within_4_Å": {"columns": "the atom (and its neighbours), its distance from the defect in Å, C_Q in MHz in the perfect film in r²SCAN, the same here in r²SCAN, LAK and HSE06, and η here in r²SCAN", "rows": ["Zn 52 (4 O) 1.97 24.7 14.9 15.2 15.2 0.80", "O 129 (InGaZn) 2.02 -4.63 5.21 4.85 5.46 0.22", "O 159 (GaZn2, was GaZn3) 2.60 3.53 -4.18 -3.96 -4.37 0.90", "In 2 (5 O, was 6 O) 2.60 292 332 328 353 0.73", "Ga 37 (4 O) 2.62 26.0 12.3 12.3 12.8 0.41", "O 81 (In2Zn2) 2.78 2.17 -2.37 -2.39 -2.35 0.88", "O 115 (InGaZn2) 2.85 2.80 -2.94 -2.82 -3.08 0.27", "O 111 (Zn4) 3.17 -0.94 -1.44 -1.41 -1.48 0.74", "O 107 (In2Zn2) 3.30 0.90 1.23 -1.16 1.33 0.90", "In 33 (5 O) 3.33 232 251 247 264 0.82", "O 126 (In2Ga, was In2GaZn) 3.48 5.12 5.00 4.74 5.20 0.19", "O 85 (In3) 3.54 4.53 4.55 3.95 4.91 0.63", "In 21 (5 O) 3.56 216 198 196 208 0.86", "O 73 (In2GaZn) 3.59 1.16 1.52 1.49 1.49 0.29", "Zn 56 (4 O) 3.64 -6.8 -6.0 -6.1 -6.3 0.49", "Zn 68 (4 O) 3.76 -26.7 -28.6 -28.9 -29.9 0.82", "O 156 (In2Zn) 3.77 5.73 5.63 5.11 5.93 0.45", "O 136 (InZn3) 3.84 2.83 2.07 2.02 2.14 0.93", "In 31 (5 O) 3.96 -136 -153 -154 -160 0.81", "Zn 58 (4 O) 3.98 20.1 19.3 19.7 19.7 0.61"]}, "run_times": ["r²SCAN ground state, with core levels and field gradients, in VASP, 2 runs (167 to 168 atoms): 568 to 671 s each on 16 vCPUs (AMD EPYC, Intel Xeon).", "LAK ground state, with core levels and field gradients, in VASP (167 atoms): 535 s on 16 vCPUs (Intel Xeon).", "HSE06 ground state, with core levels and field gradients, in VASP (167 atoms): 3,363 s on 16 vCPUs (AMD EPYC)."]}